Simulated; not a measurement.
{"formula": "Sc3InAl2", "space_group": "P4/mmm", "property": "optical response and colour of a metal", "method": {"name": "r²SCAN", "program": "dft", "known_error": "In our tests on 21 metals, its reflectance near 633 nm missed the measured one by 4 percentage points in the median, but by 19 to 28 in copper, TiN and AuAl₂, and in an earlier test by 38 in VN."}, "notes": ["The spectrum is that of independent particles, without local fields or spin–orbit coupling. The free electrons' damping isn't calculated, but taken as 0.1 eV. The transitions between bands are smeared by 0.1 eV, and their lifetimes, which would smooth peaks and dips, are left out.", "A reflectance is a flat surface's at normal incidence, and the colour is that of its mirror reflection in daylight. They and ε are means over polarisations. The film is free-standing and has that mean ε, and the sunlight is AM1.5G. The sphere is far smaller than the wavelength, and a value for a range is a mean over photon energy.", "These are the figures of the magnetic order that is given, and can change much with that order. The plasma energy and colour can be far off if the moments are false.", "The lowest plasmon is taken as the first energy at which ε₁ rises through zero with an ε₂ under 2, or under 5 if that zero is sharp. The strongest peak of energy loss can lie far higher. Over 8 eV ε₁ often grazes zero, so the plasmon can be many eV wide, and another zero could have counted. Its energy hasn't been tested against measurement."], "caution": "The crystal's structure or ground state is in some doubt; see the notes after the results.", "structure": {"cell": {"a": 3.093, "c": 12.734}, "sites": [["Sc", "1a", 0, 0, 0], ["Sc", "2g", 0, 0, 0.3205], ["In", "1d", 0.5, 0.5, 0.5], ["Al", "2h", 0.5, 0.5, 0.1616]], "relaxed_in": "r²SCAN", "starting_structure": "a calculated one from the Alexandria database"}, "values": {"unscreened_plasma_energy_of_free_electrons_eV": 3.32, "least_unscreened_plasma_energy_over_polarisations_eV": 2.09, "polarisation_of_plasmon_and_onset": "across c", "lowest_plasmon_eV": 13.78, "interband_onset_eV": null, "reflectance_percent": {"450 nm": 49, "550 nm": 48, "633 nm": 51, "650 nm": 51}, "permittivity_at_633_nm": {"ε1": 0.59, "ε2": 17}, "interband_ε2": {"0.5 eV": 50, "0.75 eV": 35, "1 eV": 27, "1.25 eV": 18, "1.5 eV": 20, "2 eV": 16, "3 eV": 14, "5 eV": 9.1}, "colour_CIELAB": {"L*": 75, "a*": 2, "b*": 0, "C*": 2}, "sunlight_absorbed_by_an_opaque_piece_percent": 45, "daylight_through_a_10_nm_film_percent": 28, "width_of_hyperbolic_range_eV": 0.0, "absorption_of_a_small_sphere_in_water_um2_per_um3": {"400 to 700 nm": 16, "700 to 1350 nm": 6.6}, "mean_interband_ε2_from_800_to_2500_nm": 28}, "ground_state": {"method": "r²SCAN", "program": "dft", "energy_above_hull_meV_per_atom": 8, "magnetic_order": "antiferromagnetic", "kind_of_order_is_decided_in_this_method": false}, "notes_on_the_results": {"notes": ["The free electrons' plasma energy is 3.32 eV (3.8 across c and 2.1 along c). The plasmon is given for light polarised across c, where the crystal conducts best. That polarisation's ε₁ first rises through zero at 1.34 eV, but with an ε₂ of 20 that is too damped to count as a plasmon. The lowest zero that is sharp, or has little loss, is the plasmon at 13.78 eV.", "For light polarised across c, the ε₂ of the transitions between bands is already over 1 at 0.3 eV, the lowest energy that is looked at, so no onset is given. A clear window, in which it stays under 1 just above the plasmon, is looked for only where the plasmon lies under 5 eV.", "At 633 nm, by axis, ε is 2.1 + 17i across c and −2.4 + 17i along c. Depending on the polarisation, it reflects 49% across c and 54% along c, a contrast of 5 points.", "The absorption of a small sphere of it in water has no strong, clear peak between 0.5 and 5 eV, but rises to 52 μm² per μm³ by 5 eV. The sphere's plasmon needs ε₁ near −3.5 and a small ε₂.", "From 3.91 eV to 5.62 eV, ε₁ is negative for one polarisation and positive for another, and that is the widest of several such stretches. But to count as hyperbolic it has to be larger in size than ε₂ in both, and no such range is 0.05 eV wide. Within that stretch it comes nearest at 5.16 eV, where ε is −3.2 + 9.4i across c and 2.9 + 8.6i along c.", "The remaining notes are on the crystal's structure and ground state.", "The magnetic order is undecided, since the lowest states are too close to rank with confidence. DFT often gives a metal weak moments that the real one lacks, so this one's may not be real."]}, "run_times": {"this_property": ["r²SCAN single point with independent-particle optics (12 atoms, 392 k-points, 196-point k-mesh for the optics, 155 bands, k·p interpolation between the k-points, spin-polarised): 1.8 min on 16 vCPUs (AMD EPYC)."]}}